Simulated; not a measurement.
{"formula": "SrLaMo2O8", "space_group": "I-4", "property": "electronic permittivity and Born charges", "method": {"name": "HSE06 perturbation theory, with the ions held, on the structure from r²SCAN+U (U = 2.7 eV on Mo), in its magnetic order and averaged over that order's domains", "program": "dft", "known_error": "In our tests of HSE06 on 15 magnetic insulators, beside four in which it gave no value or didn't finish, the electronic permittivity was typically 6% from the measured one, and no crystal's mean error was much over 10%, except in two compounds of Eu, whose values were 20 and 51% too high, but no tested crystal had a moment on a 4d or 5d metal."}, "notes": ["The indices and the reflectance, at normal incidence, hold well below the gap and above the vibrations, and the polarisability is by Clausius and Mossotti's relation. A single permittivity is a mean over directions, and the single index and the reflectance follow from the mean electronic permittivity. The principal indices are listed lowest first, and the birefringence is their spread.", "Tensors have x along a and y in the plane of a and b, and a Born tensor is that of the atom at its site's listed position, with a row for each direction of the field. An element's sites are numbered in the structure's order.", "The structure's stability wasn't tested in HSE06.", "The remaining notes are on the crystal's structure and ground state.", "The gap in r²SCAN+U may be too narrow, but a U on Mo or W can also open a gap in a crystal that is really a metal.", "r²SCAN+U can choose the wrong magnetic order, or give one to a crystal that really has none.", "A U can give moments to a compound with one d electron that really has none, as it does the metal SrVO₃, and VO₂, whose ions really pair."], "caution": "Some of these results are doubtful; see the notes after them.", "structure": {"cell": {"a": 5.398, "c": 11.857}, "sites": [["Sr", "2a", 0, 0, 0], ["La", "2c", 0, 0.5, 0.25], ["Mo", "2b", 0, 0, 0.5], ["Mo", "2d", 0, 0.5, 0.75], ["O", "8g", 0.1452, 0.2345, 0.4184], ["O", "8g", 0.1585, 0.7513, 0.8269]], "relaxed_in": "r²SCAN+U (U = 2.7 eV on Mo)", "starting_structure": "a calculated one from the Alexandria database"}, "values": {"electronic_permittivity": 4.03, "refractive_index": 2.01, "principal_refractive_indices": [1.985, 2.02, 2.02], "birefringence": 0.034, "reflectance_below_the_gap": 0.112, "electronic_polarisability_Å3_per_formula_unit": 20.7, "electronic_permittivity_tensor": [[4.08, 0, 0], [0, 4.08, 0], [0, 0, 3.94]], "born_charges_e": [{"site": "Sr", "mean": 2.83, "tensor": [[2.85, 0.09, 0], [-0.09, 2.85, 0], [0, 0, 2.79]]}, {"site": "La", "mean": 4.7, "tensor": [[5.08, 0.19, 0], [-0.19, 5.08, 0], [0, 0, 3.95]]}, {"site": "Mo1", "mean": 4.81, "tensor": [[4.66, -0.39, 0], [0.39, 4.66, 0], [0, 0, 5.1]]}, {"site": "Mo2", "mean": 4.67, "tensor": [[4.76, 0.04, 0], [-0.04, 4.76, 0], [0, 0, 4.48]]}, {"site": "O1", "mean": -1.99, "tensor": [[-1.53, -0.73, 0.49], [-0.8, -2.37, 1.06], [0.49, 1.18, -2.07]]}, {"site": "O2", "mean": -2.26, "tensor": [[-2.16, -1.16, -0.43], [-1.12, -2.62, -0.54], [-0.51, -0.8, -2.01]]}]}, "ground_state": {"method": "r²SCAN+U", "program": "dft", "energy_above_hull_meV_per_atom": 30, "magnetic_order": "antiferromagnetic"}, "notes_on_the_results": {"notes": ["Where the gap without exact exchange is narrow or closed, as it is here, HSE06's electronic permittivity can be far off."]}, "run_times": {"this_property": ["HSE06 single point (24 atoms, 24 k-points, spin-polarised): 10 min on 16 vCPUs (Intel Xeon).", "HSE06 DFPT permittivity and Born charges with their ground state (24 atoms, 24 k-points, further k-points of its own for the field's response, spin-polarised): 21 min on 32 vCPUs (Intel Xeon).", "Together these used 14 vCPU-hours."]}}